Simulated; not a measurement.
{"formula": "AlAsO4", "space_group": "P3_121", "property": "piezoelectric response", "method": {"name": "r²SCAN, from the Berry phases and stresses of strained cells, the Born charges and the vibrations at Γ, at 0 K", "program": "dft", "known_error": "In our tests of r²SCAN on three crystals like wurtzite, d₃₃ was 2 to 20% from the measured one, and a soft crystal's coefficients, or those whose electrons' and atoms' parts largely cancel, can be much further off."}, "notes": ["The coefficients are the independent ones of one domain, in Voigt's notation, with x along a and y in the plane of a and b. e is for a held strain, and d for a free crystal.", "The remaining notes are on the crystal's structure and ground state.", "The gap in r²SCAN is typically 20 to 30% too narrow, by our tests."], "structure": {"cell": {"a": 5.039, "c": 11.272}, "sites": [["Al", "3a", 0.458, 0, "1/3"], ["As", "3b", 0.456, 0, "5/6"], ["O", "6c", 0.1094, 0.7024, 0.2807], ["O", "6c", 0.1185, 0.7143, 0.7864]], "relaxed_in": "r²SCAN", "starting_structure": "a measured one from the Crystallography Open Database"}, "values": {"largest_longitudinal_e_C_per_m2": 0.19, "largest_longitudinal_d_pC_per_N": 4.6, "largest_shear_d_pC_per_N": 9.3, "size_of_hydrostatic_d_pC_per_N": 0.0, "largest_longitudinal_g_mV_m_per_N": 103, "largest_thickness_coupling_k2_percent": 1.5, "largest_shear_thickness_coupling_k2_percent": 4.2, "largest_clamped_film_e31f_C_per_m2": 0.28, "largest_harvesting_figure_GPa": 1.8, "e_C_per_m2": {"e11": 0.19, "e14": 0.1}, "d_pC_per_N": {"d11": 4.6, "d14": 1.3}, "elastic_constants_GPa": {"C11": 57.2, "C12": 17.2, "C13": 18.4, "C33": 91.2, "C44": 35.7, "C14": 5.5}}, "ground_state": {"method": "r²SCAN", "program": "dft", "energy_above_hull_meV_per_atom": 0, "magnetic_order": "none"}, "notes_on_the_results": {"notes": ["The longitudinal e is largest in size along a, at +0.19 C/m². Of that, −0.15 comes from the electrons with the atoms held, and +0.34 from the atoms' shifts, to which the vibration at 918 cm⁻¹ (85% O and 10% As, by kinetic energy) gives +0.27.", "A plate's most nearly longitudinal thickness vibration has a coupling k² of up to 1.5%, with the plate's normal along a. Along it, the static permittivity with the cell held is 4.9, and the stiffness against stretching is 57 GPa. A shear thickness vibration's k² is up to 4.2%, with the normal along (x, y, z) = (0.00, 1.00, 0.08). Its motion is along (x, y, z) = (1.00, 0.00, 0.00), with an e of 0.20 C/m² in size and a stiffness at zero field of 21.0 GPa. The static permittivity along that normal is 4.9.", "In a film that its substrate holds in the plane, the transverse coefficient e₃₁,f, which is the charge on its faces for a stretch in the plane, is up to 0.28 C/m² in size, with the film's normal along a. With that normal, e₃₁,f is −0.28 C/m² for a stretch along (x, y, z) = (0.00, 0.94, −0.34), against −0.03 for one across that. Of the −0.28, +0.23 comes from the electrons with the atoms held, and −0.51 from the atoms' shifts, to which the vibration at 918 cm⁻¹ (85% O and 10% As, by kinetic energy) gives −0.48. The harvesting figure e₃₁,f²/ε is up to 1.8 GPa, with the normal along a, where the film's relative permittivity is 5.0.", "In size, the largest longitudinal d is 4.6 pC/N, along a. The largest voltage coefficient g of a plate with electrodes on its faces, which is d over the free crystal's permittivity, both along its normal, is 103 mV m/N, along a. The largest shear coefficient of any cut is 9.3 pC/N in size, with the field along (x, y, z) = (0.00, 1.00, 0.07), and the shear in a plane that contains the field. The crystal isn't polar, so an equal pressure on all sides gives no polarisation."]}, "run_times": {"this_property": ["r²SCAN DFPT Γ-point phonons, permittivity and Born charges with their ground state (18 atoms, 50 k-points, 50-point k-mesh for the density and further k-points of its own for the field's response): 33 s on 16 vCPUs (AMD EPYC).", "r²SCAN single point with Berry-phase polarisation, 5 runs (18 atoms, 75 k-points): 27 to 46 s each on 4 vCPUs (AMD EPYC), summing to 3.3 min.", "Together these used 22 vCPU-minutes."]}}